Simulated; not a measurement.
{"formula": "Cs2Pd3Te4", "space_group": "Fmmm", "property": "band gap", "method": {"name": "HSE06, without phonons or spin–orbit coupling, but for the values that name the coupling", "program": "dft", "known_error": "In our tests on nine compounds of Pd, Pt or Ir without moments, none an oxide, fluoride or chloride, HSE06 missed the measured gap by 0.3 eV on average, either way."}, "notes": ["HSE06's band edges were sought on its k-mesh, at points where the ground state's bands lie at or near their edges, and where its own levels pointed to a narrower gap. So a place that symmetry doesn't fix is usually taken from those bands, and is only rough.", "The change that spin–orbit coupling makes to the gap is from HSE06 made self-consistent with it.", "Coordinates of k are in the reciprocal axes of the conventional cell."], "structure": {"cell": {"a": 6.856, "b": 11.905, "c": 14.433}, "sites": [["Cs", "8i", 0, 0, 0.3569], ["Pd", "4a", 0, 0, 0], ["Pd", "8e", 0.25, 0.25, 0], ["Te", "16m", 0, 0.1667, 0.1201]], "relaxed_in": "r²SCAN+rVV10", "starting_structure": "a calculated one, made by putting other elements into a structure from the Materials Project or the Crystallography Open Database and relaxing it with the learned potential PET-OMat"}, "values": {"band_gap_eV": 1.16, "gap_type": "indirect", "valence_top_at": "near k = (0.64, 0, 0)", "conduction_bottom_at": "near k = (0.44, 0, 1)", "least_direct_gap_eV": 1.36, "least_direct_gap_at": "near k = (0.69, 0, 0)", "band_gap_with_spin_orbit_eV": 1.12, "least_direct_gap_with_spin_orbit_eV": 1.33}, "ground_state": {"method": "r²SCAN+rVV10", "program": "dft", "energy_above_hull_meV_per_atom": 0, "band_gap_eV": 0.73, "band_gap_with_spin_orbit_eV": 0.7, "magnetic_order": "none"}, "run_times": {"this_property": ["HSE06 single point with band energies, 2 runs (9 atoms): 12 s (3×3×3 k-mesh, bands at 3 k-points) and 28 s (4×4×4 k-mesh, bands at 6 k-points) on 16 vCPUs (AMD EPYC).", "HSE06 single point (9 atoms, 4×4×4 k-mesh): 26 s on 16 vCPUs (Intel Xeon).", "HSE06+SOC single point with band energies (9 atoms, 3×3×3 k-mesh, bands at 3 k-points): 84 s on 32 vCPUs (Intel Xeon).", "Together these used 62 vCPU-minutes."]}}